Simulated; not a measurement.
{"material": "Im-3m Li(110) on Fm-3m Ag(111)", "family": "joints between two conductors", "design": {"substrate": "Ag", "film": "Li", "fit": 1}, "method": "One abrupt interface between two stoichiometric slabs in vacuum, at 0 K, with the film strained to the substrate. Indices are on the axes of each space group's standard setting. Each crystal was relaxed beforehand in r²SCAN+rVV10 in VASP. The learned potential PET-MAD ranked its faces and endings, and with D3 chose the arrangement, and but for magnetic metals and some other magnets set the film's thinning and inner displacements and each slab's far face, which DFT holds as they are. r²SCAN+rVV10 in our DFT code (PAW, 480 eV, dipole correction) relaxed up to 6 Å on each side of the interface, and the same atoms of each slab alone, for up to three pairs of endings. The values are those of the pair with the highest work of separation less the cost of its two cuts, which is the potential's less what the bare slabs gain in DFT.", "check_against_measurements": {"summary": "The works were compared with published values for 30 pairs. The 6 pairs of solid elements, whose values rest on estimated surface energies, were 0.27 J/m² off (root mean square), but the 24 of a metal on a carbide, nitride or boride, mostly measured as liquid drops and then raised by 28% (the median by which the solid metals' calculated surface energies exceed their liquids' measured surface tensions), were 1.3 J/m² too high on average, and their differences hardly beat predicting none (1.15 against 1.26 J/m²). The work functions of 41 faces, nearly all of elements, were 0.31 eV off, and 0.11 eV too low on average. Works between other compounds, and the distance, are unchecked. About a fifth of the library was added after this comparison: most of its magnets, ordered alloys and semimetals, every crystal of over 24 atoms, and those with Pr, Nd or a noble gas.", "properties": {"work of separation": {"bar": "missed, with an error in a change of 1.18 J/m², against a bar of 0.45 and 1.44 for predicting no change", "least_change_taken_as_resolved": "1.45 J/m²"}, "contact potential": {"bar": "missed, with an error in a change of 0.41 eV, against a bar of 0.30 and 0.82 for predicting no change", "least_change_taken_as_resolved": "0.45 eV"}}}, "warnings": ["Nothing tests how far the two crystals would react in time, or whether this interface could be grown. Other faces, endings or oxygen contents can give very different values."], "substrate": {"formula": "Ag", "space_group": "Fm-3m", "lattice_lengths_A": [4.083, 4.083, 4.083], "face": "(111)", "cells_in_the_ending": 1, "outer_planes_before_relaxing": "Ag, Ag at 2.4 Å", "bare_work_function_eV": 4.55}, "film": {"formula": "Li", "space_group": "Im-3m", "lattice_lengths_A": [3.474, 3.474, 3.474], "face": "(110)", "cells_in_the_ending": 1, "outer_planes_before_relaxing": "Li, Li at 2.5 Å", "note": "The lattice lengths are the unstrained crystal's, and the bare levels the strained film's.", "bare_work_function_eV": 3.23}, "fit": "5 cells of Li(110) on 6 of Ag(111), with [1-13] along [10-1], in 43.3 Å² and 55 atoms; the film is strained by +1.8% and −0.3% in the plane and −0.7% along its normal", "values": {"work_of_separation_J_per_m2": 1.67, "shortest_distance_across_A": 2.52, "contact_potential_eV": -1.31}, "standard_errors": {}, "definitions": {"work_of_separation_J_per_m2": "The energy to part the interface into two relaxed slabs, with the film still strained.", "shortest_distance_across_A": "The shortest distance between an atom of the substrate and one of the film.", "contact_potential_eV": "The film's work function less the substrate's, on the bare faces that join."}, "search": ["the learned potential PET-MAD, with D3's dispersion, relaxed 32 placings, and has a work of separation of 1.78 J/m² for this one"], "other_endings": [], "bonding": "shortest distance across 2.52 Å (Li–Ag, the film's atom first); contacts within 1.17 times their covalent radii and 0.7 Å of both atoms' shortest: Li–Ag 30.0 per nm² at 2.52–3.12 Å", "structure": {"cell_A": [[-5.774, 0.0, 0.0], [1.443, -7.5, 0.0], [0.0, 0.0, 34.56]], "symbols": "Ag Ag Ag Ag Ag Ag Ag Ag Ag Ag Ag Ag Ag Ag Ag Ag Ag Ag Ag Ag Ag Ag Ag Ag Ag Ag Ag Ag Ag Ag Li Li Li Li Li Li Li Li Li Li Li Li Li Li Li Li Li Li Li Li Li Li Li Li Li", "substrate_atoms": 30, "positions_from_the_learned_potential_A": [[-2.89, -3.33, 6.63], [-2.89, -5.0, 8.99], [-1.44, -4.17, 11.34], [-2.9, -3.35, 13.68], [-2.97, -5.03, 16.11], [-4.33, -0.83, 6.63], [-4.33, -2.5, 8.99], [-2.89, -1.67, 11.34], [-4.32, -0.82, 13.68], [-4.32, -2.44, 16.04], [0.0, -3.33, 6.63], [0.0, -5.0, 8.99], [-4.33, -4.17, 11.34], [0.01, -3.33, 13.68], [-0.02, -4.95, 16.1], [-1.44, -0.83, 6.63], [-1.44, -2.5, 8.99], [0.0, -1.67, 11.34], [-1.44, -0.84, 13.69], [-1.48, -2.56, 16.03], [-1.44, -5.83, 6.63], [-2.89, -0.0, 8.99], [0.0, -6.67, 11.34], [-1.45, -5.82, 13.71], [-1.36, -7.46, 16.09], [-4.33, -5.83, 6.63], [-5.77, -0.0, 8.99], [-2.89, -6.67, 11.34], [-4.35, -5.84, 13.7], [-5.75, -0.05, 16.09], [0.75, -6.24, 27.93], [-0.83, -7.0, 25.58], [0.75, -6.24, 23.18], [-0.84, -6.98, 20.74], [0.75, -6.28, 18.29], [-1.27, -1.74, 27.93], [-2.85, -2.5, 25.58], [-1.27, -1.74, 23.18], [-2.86, -2.49, 20.75], [-1.2, -1.61, 18.35], [-3.87, -0.24, 27.93], [-5.45, -1.0, 25.58], [-3.87, -0.24, 23.18], [-5.46, -1.01, 20.82], [-4.0, -0.38, 18.31], [-1.85, -4.74, 27.93], [-3.43, -5.5, 25.58], [-1.85, -4.74, 23.18], [-3.44, -5.51, 20.73], [-1.69, -4.68, 18.31], [-4.45, -3.24, 27.93], [-0.26, -4.0, 25.58], [-4.45, -3.24, 23.18], [-0.26, -3.98, 20.81], [-4.44, -3.48, 18.34]], "relaxed_positions_A": [[-2.89, -3.33, 6.63], [-2.89, -5.0, 8.99], [-1.44, -4.17, 11.34], [-2.9, -3.35, 13.68], [-2.97, -5.03, 16.11], [-4.33, -0.83, 6.63], [-4.33, -2.5, 8.99], [-2.89, -1.67, 11.34], [-4.32, -0.82, 13.68], [-4.32, -2.44, 16.04], [0.0, -3.33, 6.63], [0.0, -5.0, 8.99], [-4.33, -4.17, 11.34], [0.01, -3.33, 13.68], [-0.02, -4.95, 16.1], [-1.44, -0.83, 6.63], [-1.44, -2.5, 8.99], [0.0, -1.67, 11.34], [-1.44, -0.84, 13.69], [-1.48, -2.56, 16.03], [-1.44, -5.83, 6.63], [-2.89, -0.0, 8.99], [0.0, -6.67, 11.34], [-1.45, -5.82, 13.71], [-1.36, -7.46, 16.09], [-4.33, -5.83, 6.63], [-5.77, -0.0, 8.99], [-2.89, -6.67, 11.34], [-4.35, -5.84, 13.7], [-5.75, -0.05, 16.09], [0.75, -6.24, 27.93], [-0.83, -7.0, 25.58], [0.75, -6.24, 23.18], [-0.84, -6.98, 20.74], [0.75, -6.28, 18.29], [-1.27, -1.74, 27.93], [-2.85, -2.5, 25.58], [-1.27, -1.74, 23.18], [-2.86, -2.49, 20.75], [-1.2, -1.61, 18.35], [-3.87, -0.24, 27.93], [-5.45, -1.0, 25.58], [-3.87, -0.24, 23.18], [-5.46, -1.01, 20.82], [-4.0, -0.38, 18.31], [-1.85, -4.74, 27.93], [-3.43, -5.5, 25.58], [-1.85, -4.74, 23.18], [-3.44, -5.51, 20.73], [-1.69, -4.68, 18.31], [-4.45, -3.24, 27.93], [-0.26, -4.0, 25.58], [-4.45, -3.24, 23.18], [-0.26, -3.98, 20.81], [-4.44, -3.48, 18.34]], "largest_force_eV_per_A": 0.052}, "run_times": ["structure search with the learned potential PET-MAD and D3 (55 atoms): 50 s on 16 vCPUs (Intel Xeon).", "r²SCAN+rVV10 relaxation of a slab in our DFT code, 2 runs (30 to 55 atoms): 19 to 23 s each on 16 vCPUs (AMD EPYC).", "r²SCAN+rVV10 single point of a slab in our DFT code, 3 runs (25 to 55 atoms): 19 to 68 s each on 16 vCPUs (AMD EPYC, Intel Xeon).", "r²SCAN+rVV10 relaxation of a slab in our DFT code (25 atoms): 21 s on 16 vCPUs (AMD EPYC)."]}